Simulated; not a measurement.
{"formula": "SnO2", "space_group": "Pbcn", "property": "electric field gradients and quadrupole couplings", "method": {"name": "r²SCAN", "program": "dft", "known_error": "In our tests on 74 crystals, 83 quadrupole couplings of various elements lay typically 10% from the measured ones, and within 25% four times in five, though small ones can be far off."}, "notes": ["The gradients are for atoms at rest. Vzz is the tensor's principal value of largest size. A coupling is the size of eQVzz/h, for the isotope's tabulated quadrupole moment Q (Stone, IAEA, INDC(NDS)-0833, 2021).", "Spin–orbit coupling is left out, which can move the gradients at and beside Sn. In our tests it moved some heavy elements' by next to nothing, and Bi's in Bi₂Se₃ by over half.", "The remaining notes are on the crystal's structure and ground state.", "The gap of an oxide of Zn, Cd, In or tetravalent Sn in r²SCAN is often half the real one."], "structure": {"cell": {"a": 4.731, "b": 5.744, "c": 5.239}, "sites": [["Sn", "4c", 0, 0.165, 0.25], ["O", "8d", 0.2298, 0.1077, 0.5789]], "relaxed_in": "r²SCAN", "starting_structure": "a calculated one from the Open Quantum Materials Database"}, "values": {"sites": {"Sn": {"Vzz_1e21_V_per_m2": -2.74, "asymmetry": 0.66}, "O": {"Vzz_1e21_V_per_m2": -10.3, "asymmetry": 0.41, "Vzz_axis": "at 84° to its shortest bond (to Sn)", "isotope": "17O", "quadrupole_coupling_size_MHz": 6.39, "highest_NQR_line_MHz": 1.86}}}, "ground_state": {"method": "r²SCAN", "program": "dft", "energy_above_hull_meV_per_atom": 17, "magnetic_order": "none"}, "notes_on_the_results": {"notes": ["By Löwdin's projections, O's p orbital along the axis of Vzz holds 1.87 electrons, and the two across it 1.61 each on average. These counts move charge from anions to cations, so they compare only between sites with like neighbours, and to about 0.03 electron. They can explain a change of tens of percent in a gradient, but no smaller one.", "The remaining notes are on the crystal's structure and ground state.", "The crystal lies 17 meV per atom above another structure of this formula, one from the Materials Project in space group P4_2/mnm."]}, "run_times": {"this_property": ["r²SCAN single point with electric field gradients (12 atoms, 256 k-points): 7 s on 4 vCPUs (AMD EPYC).", "r²SCAN single point (12 atoms, 256 k-points): 9 s on 4 vCPUs (AMD EPYC).", "Together these used 64 vCPU-seconds."]}}